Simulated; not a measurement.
{"formula": "MgAuGa", "space_group": "P-62m", "property": "surface energy and work function", "of": {"face": "(1 1 -2 0)", "terminations": ["half a plane of Ga, with 2 Ga at 0.56 Å beneath it as cut", "half a plane of Ga, with 2 Mg at 0.67 Å beneath it as cut"]}, "method": {"name": "r²SCAN on a slab", "program": "dft", "known_error": "In our r²SCAN tests, work functions were 0.2 eV too low on average and up to 0.7 (37 faces of 16 crystals), and five elements' mean surface energies within 21% of measurement; compounds' are untested."}, "notes": ["The surface stress is rough: in our test on one face of a metal, it went from 0.8 to 1.9 N/m with the mesh and the thickness.", "The cut leaves half of one plane on each side, and a face that ends in a whole plane can have very different values.", "The slab's two sides differ, so its energy and stress are their means, and any pair of numbers is in the order of the terminations.", "The slab is bare and stoichiometric. A learned potential (PET-OMat) chose its cut and starting positions, from which r²SCAN relaxed it, with its middle held. A reconstruction may have been missed, and no other thickness was tried.", "The values leave out spin–orbit coupling."], "values": {"mean_surface_energy_J_per_m2": 1.09, "work_function_eV": [4.25, 3.51], "mean_tensile_surface_stress_averaged_over_directions_N_per_m": 0.5, "outer_atoms_move_out_from_slab_middle_A": [{"Ga": -0.1}, {"Ga": -0.42}]}, "structure": {"cell": {"a": 7.362, "c": 3.391}, "sites": [["Mg", "3f", 0.3824, 0, 0], ["Au", "1a", 0, 0, 0], ["Au", "2d", "1/3", "2/3", 0.5], ["Ga", "3g", 0.7177, 0, 0.5]], "relaxed_in": "r²SCAN", "starting_structure": "a measured one from the Crystallography Open Database", "slab": {"atoms": 54, "thickness_A": 11.0, "surface_cell": {"a": 6.78, "b": 12.75, "gamma": 90.0}}}, "ground_state": {"method": "r²SCAN", "program": "dft", "energy_above_hull_meV_per_atom": 0, "magnetic_order": "none"}, "notes_on_the_results": {"notes": ["The cut breaks 25.4 Mg–Ga (3.00 to 3.04 Å), 11.6 Mg–Au (2.82 to 2.85 Å) and 9.2 Au–Ga (2.66 to 2.68 Å) bonds per nm², for the two new faces together.", "Another cut of this face gives 1.09 J/m², as the mean of its two sides."]}, "run_times": {"this_property": ["The learned potential PET-OMat, first guess at the structure, which DFT may not use (9 atoms): 8 s on 4 vCPUs (AMD EPYC).", "The learned potential PET-OMat, screening and relaxations of candidate slabs, 3 runs (at most 112 atoms): from 40 s (1 face) to 7.1 min (10 faces) on 16 vCPUs, summing to 9.1 min.", "r²SCAN relaxation in a fixed cell, 5 runs (cell with vacuum): from 37 s (27 atoms, 33 k-points, 5 steps) to 4.5 min (90 atoms, 15 k-points, 5 steps) on 16 vCPUs (AMD EPYC), summing to 8.3 min.", "r²SCAN single point, 6 runs: from 44 s (27 atoms, 80 k-points, cell with vacuum) to 7.2 min (90 atoms, 28 k-points, cell with vacuum) on 16 vCPUs, summing to 14 min.", "r²SCAN single point, 3 runs (9 atoms): from 86 s (1,274 k-points) to 2.1 min (1,440 k-points) on 4 vCPUs, summing to 5.7 min.", "r²SCAN single point (18 atoms, 728 k-points): 7 s on one H100 GPU.", "Together these used 8.8 vCPU-hours and 7 s of an H100.", "These runs were for 5 cuts of its faces together."]}}